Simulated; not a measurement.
{"formula": "Np2OF8", "space_group": "Immm", "property": "Mössbauer parameters", "of": {"nucleus": "237Np"}, "method": {"name": "r²SCAN+rVV10", "program": "dft", "known_error": "In our tests its isomer shifts missed 6 measured ones by 6 mm/s on average, of a range of 92."}, "notes": ["The parameters are for atoms at rest. They are calculated with harder PAW data than usual. Velocities are for the γ ray of 59.54 keV. The coupling is eQVzz, for the ground level's tabulated quadrupole moment Q of +3886 mb (Stone, IAEA, INDC(NDS)-0833, 2021).", "The isomer shift is against NpAl₂, from the density at the nucleus by a straight line that is fitted to the measured shifts of 6 sites. So few sites, of which only one is in a metal, make the known error itself unsure. The one of Np(VI) was missed by 16 mm/s when it was left out of the fit. We haven't compared this nucleus's calculated couplings with measured ones.", "Spin–orbit coupling is left out, which can move the gradients at and beside Np. In our tests it moved some heavy elements' by next to nothing, and Bi's in Bi₂Se₃ by over half.", "The gradients are those of the magnetic state, whose order, uneven filling of the orbitals or slight distortion can give a site a gradient or an asymmetry that the structure's symmetry forbids.", "The remaining notes are on the crystal's structure and ground state.", "A partly filled 5f shell has several states in r²SCAN, and a calculation can end in one that is up to 0.1 eV per atom above the lowest, with another gap and another ranking of the magnetic orders.", "The ground state's moments on neptunium are the spins alone, without the orbital moments that spin–orbit coupling brings. The real moments on neptunium, and their order, may be quite different, or they may vanish.", "r²SCAN puts the filled 5f levels of neptunium too high and the empty ones too low, so the real gap may be much wider than r²SCAN's, as it was by 1.5 to 2 eV in our tests of three dioxides.", "With spin–orbit coupling a gap in r²SCAN+rVV10 is usually too narrow, so it needn't be nearer the real one than the gap without.", "r²SCAN+rVV10 can choose the wrong magnetic order, or give one to a crystal that really has none."], "caution": "The crystal's structure or ground state is in some doubt; see the notes after the results.", "values": {"sites": {"Np": {"isomer_shift_mm_per_s": -35, "quadrupole_coupling_mm_per_s": null}}}, "structure": {"cell": {"a": 4.432, "b": 7.643, "c": 11.267}, "sites": [["Np", "4i", 0, 0, 0.1805], ["O", "2a", 0, 0, 0], ["F", "4i", 0, 0, 0.3566], ["F", "4j", 0.5, 0, 0.1482], ["F", "8l", 0, 0.2664, 0.175]], "relaxed_in": "r²SCAN+rVV10", "starting_structure": "a calculated one from the Alexandria database"}, "ground_state": {"method": "r²SCAN+rVV10", "program": "dft", "energy_above_hull_meV_per_atom": 127, "magnetic_order": "antiferromagnetic"}, "notes_on_the_results": {"notes": ["At Np the calculation gives a quadrupole coupling eQVzz of −53.69 mm/s, from Vzz = −27.4 at 57° to its shortest bond (to F) and η = 0.57, with Vzz in 10²¹ V/m².", "No quadrupole coupling is given as a value, since the f shell may be partly filled, and this calculation can't be relied on for which of its orbitals are filled.", "No hyperfine field is given, since at Np it usually comes mostly from the 5f electrons' orbital moment, which needs spin–orbit coupling.", "The remaining notes are on the crystal's structure and ground state.", "In its magnetic order, a distortion strains the crystal by up to 0.4% and shifts atoms by up to 0.07 Å, which is averaged out in the structure that is given."]}, "run_times": {"this_property": ["r²SCAN+rVV10 single point with electric field gradients (22 atoms, 160 k-points, spin-polarised, 800 eV cutoff): 5.9 min on 16 vCPUs (Intel Xeon)."]}}